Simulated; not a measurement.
{"formula": "Na4CrTi3S8", "space_group": "R3m", "property": "electric field gradients and quadrupole couplings", "method": {"name": "r²SCAN", "program": "dft", "known_error": "In our tests on 74 crystals, none a known magnet or with a U, 83 quadrupole couplings lay typically 10% from the measured ones, but small ones can be far off, and in four salts with nearly degenerate d orbitals Fe's Mössbauer splittings were mostly 1.6 to 3 times too large."}, "notes": ["The gradients are for atoms at rest. Vzz is the tensor's principal value of largest size. A coupling is the size of eQVzz/h, for the isotope's tabulated quadrupole moment Q (Stone, IAEA, INDC(NDS)-0833, 2021). A site's number counts its element's sites in the structure's order.", "The gradients are those of the magnetic state, whose order, uneven filling of the orbitals or slight distortion can give a site a gradient or an asymmetry that the structure's symmetry forbids. Where it makes a site's atoms differ, the largest is given. An NQR line leaves out the hyperfine field of that order, which would split it.", "The remaining notes are on the crystal's structure and ground state.", "r²SCAN can choose the wrong magnetic order, or give one to a crystal that really has none."], "caution": "The crystal's structure or ground state is in some doubt; see the notes after the results.", "structure": {"cell": {"a": 7.156, "c": 19.735}, "sites": [["Na", "3a", 0, 0, 0], ["Na", "9b", 0.1597, 0.8403, 0.3279], ["Cr", "3a", 0, 0, 0.4962], ["Ti", "9b", 0.154, 0.846, 0.8292], ["S", "3a", 0, 0, 0.2275], ["S", "3a", 0, 0, 0.7519], ["S", "9b", 0.1641, 0.8359, 0.5674], ["S", "9b", 0.1698, 0.8302, 0.095]], "relaxed_in": "r²SCAN", "starting_structure": "a calculated one from the Alexandria database"}, "values": {"sites": {"Na1": {"Vzz_1e21_V_per_m2": -0.38, "asymmetry": 0.0, "Vzz_axis": "along c", "isotope": "23Na", "quadrupole_coupling_size_MHz": 0.963, "highest_NQR_line_MHz": 0.481}, "Na2": {"Vzz_1e21_V_per_m2": -0.51, "asymmetry": 0.43, "Vzz_axis": "at 40° to its shortest bond (to S)", "isotope": "23Na", "quadrupole_coupling_size_MHz": 1.29, "highest_NQR_line_MHz": 0.665}, "Cr": {"Vzz_1e21_V_per_m2": -0.87, "asymmetry": 0.0, "isotope": "53Cr", "quadrupole_coupling_size_MHz": 3.17, "highest_NQR_line_MHz": 1.58}, "Ti": {"Vzz_1e21_V_per_m2": -3.45, "asymmetry": 0.16, "isotope": "49Ti", "quadrupole_coupling_size_MHz": 20.6, "highest_NQR_line_MHz": 4.41}, "S1": {"Vzz_1e21_V_per_m2": -0.98, "asymmetry": 0.0, "isotope": "33S", "quadrupole_coupling_size_MHz": 1.65, "highest_NQR_line_MHz": 0.825}, "S2": {"Vzz_1e21_V_per_m2": -0.77, "asymmetry": 0.0, "isotope": "33S", "quadrupole_coupling_size_MHz": 1.29, "highest_NQR_line_MHz": 0.643}, "S3": {"Vzz_1e21_V_per_m2": 3.72, "asymmetry": 0.0, "isotope": "33S", "quadrupole_coupling_size_MHz": 6.24, "highest_NQR_line_MHz": 3.12}, "S4": {"Vzz_1e21_V_per_m2": 4.34, "asymmetry": 0.36, "isotope": "33S", "quadrupole_coupling_size_MHz": 7.28, "highest_NQR_line_MHz": 3.72}}}, "ground_state": {"method": "r²SCAN", "program": "dft", "energy_above_hull_meV_per_atom": 12, "magnetic_order": "ferrimagnetic"}, "notes_on_the_results": {"notes": ["The remaining notes are on the crystal's structure and ground state.", "The crystal's relaxation began in space group R-3m with 16 atoms in the primitive cell, and didn't keep that symmetry.", "Against the structure on which the magnetic orders were first compared, the lowest one's relaxation shifts atoms by up to 0.16 Å.", "Calculated moments can open a gap as narrow as this crystal's in one that is really a metal, as r²SCAN's do in TaSe₂, though a real gap may also be wider."]}, "run_times": {"this_property": ["r²SCAN single point with electric field gradients (32 atoms, 72 k-points, spin-polarised): 3.1 min on 16 vCPUs (Intel Xeon)."]}}